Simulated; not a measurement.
{"formula": "CrSe", "space_group": "P6_3/mmc", "property": "magnetocrystalline anisotropy and orbital moments", "method": {"name": "r²SCAN with spin–orbit coupling, in the projected form, by second variation, summed by tetrahedra", "program": "dft", "known_error": "On 20 ferromagnetic metals in our tests, given their measured structures and orders, it had the measured easy direction for 16 and the anisotropy constant within a factor of two for 10, but another order can reverse its sign. r²SCAN has no unique form for spins that can tilt. On 60 random magnets with small cells, in the DFT code but with smearing, older PAW data and coarser k-meshes, the spin–orbit part in its multicollinear form, which we trust less, differed from the projected form's by a median of 21%, and had the other sign for 6. In the projected form, second variation came within 10% of self-consistent runs for 56 of the 58 of those that had both."}, "notes": ["The anisotropy field is 2K/M, the magnetic hardness is √(K/μ₀M²), and the bound on the energy product is for a coercivity as large as that field.", "The anisotropy is for 0 K, and includes the dipolar energy. We haven't tested the orbital moments against measurements.", "The remaining notes are on the crystal's structure and ground state.", "A real form can lie above another if it is made at high pressure or temperature. DFT can also misrank two forms, as r²SCAN puts rutile above anatase, and hcp Co above bcc.", "Without a U, r²SCAN can turn an insulating sulfide or selenide with moments into a metal, as r²SCAN did GaV₄S₈ in our tests, though most such metals had no gap in HSE06 either.", "r²SCAN can give a metal moments that are too large, or that the real one lacks, and can choose the wrong order.", "r²SCAN's large moments on Cr made several metals' volumes over 5% too large in our tests.", "r²SCAN puts the magnetic metals Cr, Fe and Co too low in energy beside many of their compounds, so this crystal's energy above the hull may be too high."], "caution": "The crystal's structure or ground state is in some doubt; see the notes after the results.", "values": {"anisotropy_constant_MJ_per_m3": 0.23, "anisotropy_energy_meV_per_magnetic_atom": 0.055, "easy_axis": "c", "direction_is_clear_of_the_k_point_error": true, "anisotropy_field_T": 0.48, "magnetic_hardness_parameter": 0.44, "bound_on_the_energy_product_kJ_per_m3": 279, "spin_magnetisation_T": 1.21, "orbital_moments_μB": {"spins along c": {"Cr": -0.003, "Se": 0.008}, "spins along a": {"Cr": -0.003, "Se": 0.007}}}, "structure": {"cell": {"a": 3.779, "c": 6.226}, "sites": [["Cr", "2a", 0, 0, 0], ["Se", "2c", "1/3", "2/3", 0.25]], "relaxed_in": "r²SCAN", "starting_structure": "a measured one from the Crystallography Open Database"}, "ground_state": {"method": "r²SCAN", "program": "dft", "energy_above_hull_meV_per_atom": 38, "magnetic_order": "ferromagnetic"}, "notes_on_the_results": {"notes": ["Spin–orbit coupling is added to the collinear state by second variation. In r²SCAN the spin moments within atomic spheres are Cr 3.71, Se −0.10 μB.", "The easy axis is c. Spins at right angles to it, along a, cost 0.055 meV per magnetic atom more, so K = 0.230 MJ/m³, to within about 0.047 from the k-points and how they are summed.", "In meV per magnetic atom, the energy along a less that along c is made of +0.0240 from spin–orbit coupling in second variation with smearing, +0.0030 from removing the smearing and +0.0283 from the dipolar fields between the atoms (without a sample's shape). Half the change in each element's spin–orbit energy is Cr −0.0349, Se +0.0578. That splits what two elements cause together equally between them, and would add up to the first part if second order were exact.", "Orbital moments are means over a site's atoms, projected on orthogonalised (Löwdin) atomic orbitals, in second variation, and positive where parallel to the atom's spin.", "The dipolar part is summed over the spin density of the run without spin–orbit coupling. It leaves out each atom's field on itself, taking an atom to be all the points that lie nearest to it. With touching spheres as the atoms, it would be +0.0278 meV per magnetic atom, in place of +0.0283.", "In its projected form, r²SCAN sees the spin density only along the direction that is being tested, so a tilt of the spins away from that direction has no exchange field.", "The finest k-mesh has 4,800 points. The directions' energies are summed on it by tetrahedra, which have no smearing but converge more slowly with the k-mesh. The density, the spin and orbital moments and the elements' shares have a Gaussian smearing of 0.1 eV. The PAW data and the cutoff, of 528 eV, are the defaults of the DFT code.", "The remaining notes are on the crystal's structure and ground state.", "Its volume ends 7% larger than in the measured structure from which it began, which is beyond the usual error.", "Another structure of this formula, one built by analogy with a form of MnSe, in space group Fm-3m, lies 9 meV per atom below the crystal.", "The Cr ions lie on a symmetry axis and, by a rough count from the net moment, may have their d level partly filled, and no run started from a Jahn–Teller distortion that alternates from ion to ion. So r²SCAN could have missed a gap that needs such a distortion, or an order of the orbitals or charges."]}, "run_times": {"this_property": ["r²SCAN single point (4 atoms, 600 k-points, spin-polarised): 11 s on 4 vCPUs (Intel Xeon).", "NumPy and SciPy, dipolar sum over the spin density: 2 s on 4 vCPUs (Intel Xeon).", "r²SCAN single point with force-theorem magnetic anisotropy, continued from the converged state (4 atoms, 600 k-points, 4,800-point k-mesh for the non-self-consistent bands, spin-polarised): 71 s on 4 vCPUs (Intel Xeon).", "Together these used 5.6 vCPU-minutes."]}}